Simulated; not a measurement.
{"material": "amorphous SiO₂/largely crystalline HfO₂ with an oxide layer of 50% Ge and 50% In", "family": "dipole layers between amorphous silica and largely crystalline hafnia", "design": {"dopant": "In", "codopant": "Ge", "share": 50}, "added_cations_1e14_per_cm2": {"Ge": 3.63, "In": 3.63}, "method": "Learned potentials made this structure. NEP89 quenched the two films, and PET-MAD relaxed them, and then, with every mass set to 25 u, melted the middle of the stack at 5000 K, held it at 3200 K for 4.5 ps, cooled it to 1400 K in 9 ps and then to 100 K, and relaxed it. r²SCAN at 500 eV (PAW, Γ point, dipole correction) then relaxed it for up to 12 steps, towards 0.12 eV/Å. Atoms tagged 0 stayed where the potentials put them, and those tagged 2 moved as one body. The undoped stacks' and crystalline oxides' values were calculated beforehand in the DFT code, with the same PAW files. A threshold shift is the vacuum step of a blank, which is the same stack with a layer of HfO₂, less this stack's.", "check_against_measurements": "This method missed its check: for six elements, differences between mean shifts were 0.32 V off, where 0.25 was allowed and predicting no change gives 0.44. That supports a large change's direction, and not its size. The other quantities are unchecked. No measured shift was compared for Ge. No measured shift was compared for In.", "limits": "There is no silicon channel, gate metal or fixed charge, and the layer was put at the interface by hand. The potentials have no explicit long-range electrostatics. PET-MAD's energies favour large dipoles more than r²SCAN's do, so it probably exaggerates differences between layers. The slab's free faces can set its gap. The melt's height is fixed by an assumed volume for each oxide, which the added thickness mostly repeats.", "note": "This is one small glass. Its step scatters from glass to glass by 0.6 to 1.2 V, depending on the layer, so only the mean of many is a prediction. A state's shares are as the DFT code divides it among the atoms, and another division would give other shares.", "zero_of_the_shifts": "The blank only adds HfO₂ to HfO₂, which should shift nothing, yet its vacuum step lies 0.26 ± 0.05 V from that of the stack with no layer, for an unknown cause. So the zero of these shifts is unsure by about that much, and those from the blank were mostly more negative than the measured ones. This layer's mean shift is negative from the blank and positive from the stack with no layer, so the calculation doesn't show which way it moves a threshold.", "threshold_shift_of_all_cells_V": {"mean": -0.031, "standard_error": 0.067, "cells": 126, "mean_from_the_stack_with_no_layer": 0.234}, "r2SCAN": {"vacuum_step_hafnia_less_silica_eV": -1.702, "slab_gap_eV": 3.432, "highest_filled_state_shares": {"Si": 0.0, "O": 0.96, "Hf": 0.04, "Ge": 0.0, "In": 0.0}, "lowest_empty_state_shares": {"Si": 0.03, "O": 0.58, "Hf": 0.09, "Ge": 0.09, "In": 0.22}, "threshold_shift_V": -0.319, "largest_force_left_eV_per_angstrom": 0.114, "dopants": {"Ge": {"effective_coordination_number": 3.95, "oxygen_bond_angstrom": 1.755, "share_of_its_oxygens_on_Si": 0.38, "share_of_its_oxygens_on_Hf": 0.69}, "In": {"effective_coordination_number": 4.88, "oxygen_bond_angstrom": 2.104, "share_of_its_oxygens_on_Si": 0.37, "share_of_its_oxygens_on_Hf": 0.79}}, "Si_O_Si_bridges": 41, "oxygens_on_one_Si": 14, "O_O_bonds": 0}, "structure_from_the_learned_potentials": {"cell_angstrom": [10.5, 10.5, 29.0], "elements": "Si O O Si O O Si O O O O O O O O O O O Si Si O Si O O O O Si Si O O Si O O Si Si O Si O Si Si O O O O Si Si O O O O O O O Si Si O O O Si Si Si O O Si O O O Si O O O Si O Hf Hf O Hf O O O Hf O O Hf O O O O O O Hf Hf Hf O O O O Hf O Hf Hf O O Hf Hf O O Hf O Hf Hf O Hf O Hf O Hf O O O O O Hf O O Hf O O O Hf O O O O O O O O O O O Hf O Hf O O O O Ge Ge O O O O In In O O O In O O In Ge Ge O", "tags": "1101100101110010011011110110010001000101000001111001001000110110100010101112221221122122211212112222111212211222211211112211221211212112212211121111111111111111111111", "positions_angstrom": [[5.446, 10.063, 10.913], [3.199, 6.606, 9.823], [6.627, 9.704, 5.382], [0.169, 3.986, 14.732], [8.098, 6.466, 12.309], [6.718, 4.893, 7.576], [4.509, 2.993, 8.289], [5.888, 2.932, 9.14], [7.6, 8.615, 7.673], [2.76, 0.594, 12.042], [5.671, 5.709, 11.773], [0.158, 1.166, 12.177], [5.556, 5.339, 5.238], [1.045, 4.351, 5.899], [4.182, 9.844, 9.882], [8.348, 3.036, 8.239], [1.243, 9.675, 5.513], [7.514, 4.788, 10.144], [1.745, 6.396, 10.594], [0.204, 8.68, 6.289], [5.98, 4.088, 13.938], [9.756, 2.522, 12.114], [5.354, 10.376, 14.459], [0.719, 7.498, 10.01], [4.457, 6.346, 7.358], [10.327, 3.626, 13.196], [4.95, 4.644, 12.775], [7.862, 9.688, 6.458], [9.864, 2.401, 6.202], [1.221, 4.908, 10.187], [4.021, 10.445, 8.398], [7.293, 3.114, 5.79], [2.915, 6.08, 5.265], [0.835, 3.405, 9.835], [3.371, 5.82, 8.421], [4.822, 3.277, 6.709], [7.117, 3.914, 8.819], [9.913, 3.108, 10.6], [1.555, 5.878, 6.155], [7.077, 6.083, 11.039], [3.652, 4.265, 8.838], [3.831, 10.454, 5.278], [1.917, 5.953, 7.736], [3.85, 1.557, 8.488], [6.113, 4.17, 6.237], [1.407, 0.854, 11.187], [7.048, 7.319, 9.993], [3.957, 5.4, 13.854], [8.244, 2.225, 12.557], [1.891, 1.73, 6.131], [5.171, 9.845, 7.417], [1.812, 2.254, 10.449], [8.015, 0.734, 6.947], [0.844, 2.901, 6.635], [5.205, 8.938, 13.756], [9.223, 9.119, 5.78], [2.683, 10.059, 7.563], [0.941, 3.118, 8.249], [0.192, 8.909, 9.502], [7.623, 8.697, 9.326], [2.395, 0.167, 6.076], [5.5, 9.003, 12.14], [6.734, 9.902, 9.949], [8.362, 2.306, 6.768], [1.008, 10.147, 10.187], [4.749, 7.971, 5.359], [0.517, 7.113, 5.897], [4.431, 6.442, 5.744], [9.116, 9.008, 9.855], [0.293, 8.938, 7.896], [1.782, 6.53, 12.148], [5.069, 9.499, 5.817], [2.892, 0.892, 16.572], [6.417, 2.091, 19.627], [4.714, 5.245, 15.771], [3.744, 9.048, 21.942], [4.862, 7.3, 22.231], [6.227, 0.297, 23.703], [7.996, 9.478, 16.499], [3.743, 5.554, 21.943], [4.859, 0.299, 22.228], [9.121, 8.997, 13.632], [0.041, 8.612, 17.529], [7.525, 9.042, 23.332], [3.744, 2.051, 21.941], [2.727, 1.608, 19.241], [8.995, 5.546, 21.943], [6.271, 2.043, 21.745], [8.669, 0.293, 23.754], [3.011, 6.249, 16.402], [0.793, 8.855, 19.357], [2.277, 9.047, 23.336], [0.583, 5.447, 19.646], [3.42, 3.801, 23.755], [10.086, 5.44, 17.807], [5.155, 3.789, 20.131], [8.669, 3.791, 23.753], [4.859, 3.802, 22.229], [8.674, 7.295, 23.76], [7.522, 2.042, 23.329], [4.678, 1.401, 15.622], [4.922, 7.128, 19.932], [7.39, 3.906, 18.795], [2.274, 2.049, 23.331], [3.776, 7.215, 18.217], [0.978, 3.8, 23.705], [8.996, 9.042, 21.942], [6.17, 5.554, 19.599], [4.77, 5.349, 18.097], [10.113, 7.294, 22.234], [10.109, 3.794, 22.23], [1.025, 9.038, 21.752], [7.524, 5.544, 23.332], [0.135, 0.197, 19.963], [9.987, 9.143, 15.486], [3.426, 7.302, 23.762], [3.98, 0.264, 18.549], [10.254, 7.311, 20.132], [7.498, 6.532, 18.269], [5.139, 7.613, 16.798], [6.273, 9.041, 21.748], [6.232, 7.295, 23.705], [8.291, 4.787, 17.273], [7.727, 1.038, 18.529], [6.228, 3.798, 23.703], [2.274, 5.55, 23.335], [4.183, 3.456, 16.248], [1.021, 2.043, 21.747], [10.11, 3.717, 20.133], [0.834, 2.118, 19.577], [6.272, 5.545, 21.747], [1.083, 8.076, 15.143], [1.022, 5.543, 21.749], [0.364, 1.959, 17.678], [2.862, 9.098, 18.754], [3.42, 0.301, 23.753], [8.994, 2.042, 21.939], [1.298, 2.982, 15.319], [0.983, 7.294, 23.71], [0.978, 0.299, 23.704], [6.766, 5.462, 16.094], [7.044, 7.577, 16.533], [8.732, 7.111, 15.353], [10.11, 0.294, 22.23], [6.845, 1.746, 15.849], [0.736, 5.469, 14.899], [3.926, 2.058, 13.993], [4.216, 3.526, 11.845], [4.011, 1.822, 12.287], [1.228, 1.514, 16.248], [1.842, 6.806, 18.726], [0.181, 0.445, 15.389], [5.14, 2.049, 18.084], [3.86, 8.238, 14.131], [0.909, 6.641, 16.667], [2.366, 6.89, 13.981], [1.94, 4.056, 19.18], [5.454, 10.3, 17.134], [5.395, 1.062, 11.538], [7.635, 2.952, 14.296], [9.156, 3.823, 15.539], [6.499, 7.935, 14.333], [3.703, 3.52, 18.393], [7.123, 0.412, 17.038], [8.158, 7.574, 13.664], [5.193, 0.439, 20.092]]}, "structure_after_r2SCAN": {"cell_angstrom": [10.5, 10.5, 29.0], "elements": "Si O O Si O O Si O O O O O O O O O O O Si Si O Si O O O O Si Si O O Si O O Si Si O Si O Si Si O O O O Si Si O O O O O O O Si Si O O O Si Si Si O O Si O O O Si O O O Si O Hf Hf O Hf O O O Hf O O Hf O O O O O O Hf Hf Hf O O O O Hf O Hf Hf O O Hf Hf O O Hf O Hf Hf O Hf O Hf O Hf O O O O O Hf O O Hf O O O Hf O O O O O O O O O O O Hf O Hf O O O O Ge Ge O O O O In In O O O In O O In Ge Ge O", "tags": "1101100101110010011011110110010001000101000001111001001000110110100010101112221221122122211212112222111212211222211211112211221211212112212211121111111111111111111111", "positions_angstrom": [[5.461, 9.983, 10.877], [3.19, 6.596, 9.827], [6.627, 9.704, 5.382], [0.198, 3.804, 14.638], [8.116, 6.344, 12.26], [6.718, 4.893, 7.576], [4.509, 2.993, 8.289], [5.883, 2.942, 9.147], [7.6, 8.615, 7.673], [2.739, 0.508, 12.028], [5.668, 5.624, 11.699], [0.106, 1.027, 12.079], [5.556, 5.339, 5.238], [1.045, 4.351, 5.899], [4.183, 9.805, 9.865], [8.348, 3.036, 8.239], [1.243, 9.675, 5.513], [7.565, 4.764, 10.124], [1.732, 6.353, 10.574], [0.204, 8.68, 6.289], [5.982, 3.97, 13.838], [9.735, 2.395, 12.011], [5.469, 10.266, 14.327], [0.651, 7.361, 9.921], [4.457, 6.346, 7.358], [10.351, 3.45, 13.11], [4.956, 4.532, 12.67], [7.862, 9.688, 6.458], [9.864, 2.401, 6.202], [1.279, 4.822, 10.255], [4.021, 10.445, 8.398], [7.293, 3.114, 5.79], [2.915, 6.08, 5.265], [0.858, 3.346, 9.834], [3.371, 5.82, 8.421], [4.822, 3.277, 6.709], [7.117, 3.914, 8.819], [9.914, 3.037, 10.534], [1.555, 5.878, 6.155], [7.082, 6.038, 10.999], [3.652, 4.265, 8.838], [3.831, 10.454, 5.278], [1.917, 5.953, 7.736], [3.85, 1.557, 8.488], [6.113, 4.17, 6.237], [1.401, 0.746, 11.147], [7.033, 7.291, 9.981], [3.964, 5.268, 13.757], [8.208, 2.13, 12.42], [1.891, 1.73, 6.131], [5.171, 9.845, 7.417], [1.804, 2.151, 10.42], [8.015, 0.734, 6.947], [0.844, 2.901, 6.635], [5.284, 8.812, 13.677], [9.223, 9.119, 5.78], [2.683, 10.059, 7.563], [0.941, 3.118, 8.249], [0.182, 8.82, 9.489], [7.628, 8.663, 9.315], [2.395, 0.167, 6.076], [5.535, 8.874, 12.058], [6.753, 9.88, 9.921], [8.362, 2.306, 6.768], [1.052, 10.01, 10.176], [4.749, 7.971, 5.359], [0.517, 7.113, 5.897], [4.431, 6.442, 5.744], [9.116, 8.945, 9.864], [0.293, 8.938, 7.896], [1.751, 6.617, 12.114], [5.069, 9.499, 5.817], [2.962, 0.678, 16.438], [6.466, 1.803, 19.49], [4.779, 5.053, 15.651], [3.83, 8.718, 21.802], [4.947, 6.97, 22.091], [6.312, -0.033, 23.564], [8.081, 9.271, 16.396], [3.828, 5.223, 21.803], [4.945, -0.031, 22.089], [9.201, 8.832, 13.559], [0.084, 8.352, 17.445], [7.61, 8.712, 23.192], [3.83, 1.721, 21.801], [2.797, 1.311, 19.111], [9.08, 5.216, 21.803], [6.356, 1.713, 21.605], [8.755, -0.037, 23.614], [3.06, 6.042, 16.287], [0.865, 8.552, 19.251], [2.362, 8.717, 23.196], [0.634, 5.131, 19.511], [3.506, 3.471, 23.615], [10.133, 5.156, 17.686], [5.215, 3.491, 19.993], [8.754, 3.461, 23.613], [4.944, 3.472, 22.089], [8.759, 6.965, 23.62], [7.607, 1.712, 23.19], [4.745, 1.222, 15.52], [4.981, 6.827, 19.836], [7.43, 3.636, 18.648], [2.359, 1.719, 23.191], [3.828, 6.947, 18.121], [1.063, 3.469, 23.565], [9.081, 8.712, 21.802], [6.229, 5.272, 19.47], [4.825, 5.088, 17.981], [10.199, 6.964, 22.094], [10.195, 3.464, 22.09], [1.11, 8.708, 21.612], [7.61, 5.213, 23.192], [0.195, -0.116, 19.855], [10.06, 8.958, 15.404], [3.511, 6.971, 23.622], [4.043, -0.021, 18.399], [10.322, 6.996, 20.003], [7.56, 6.279, 18.166], [5.2, 7.363, 16.722], [6.358, 8.711, 21.608], [6.318, 6.965, 23.565], [8.325, 4.552, 17.152], [7.786, 0.792, 18.394], [6.313, 3.467, 23.563], [2.359, 5.22, 23.195], [4.267, 3.263, 16.137], [1.106, 1.713, 21.607], [10.172, 3.394, 19.993], [0.903, 1.798, 19.443], [6.357, 5.214, 21.607], [1.154, 7.9, 15.098], [1.107, 5.213, 21.609], [0.433, 1.635, 17.552], [2.919, 8.82, 18.626], [3.505, -0.03, 23.614], [9.079, 1.712, 21.799], [1.333, 2.816, 15.245], [1.068, 6.964, 23.57], [1.064, -0.031, 23.565], [6.825, 5.269, 15.967], [7.104, 7.379, 16.461], [8.783, 6.912, 15.272], [10.195, -0.037, 22.09], [6.919, 1.58, 15.748], [0.757, 5.288, 14.789], [3.955, 1.936, 13.934], [4.203, 3.416, 11.765], [4.003, 1.718, 12.23], [1.308, 1.303, 16.098], [1.91, 6.498, 18.627], [0.291, 0.232, 15.215], [5.19, 1.772, 17.941], [3.943, 8.132, 14.104], [0.943, 6.403, 16.565], [2.452, 6.781, 13.931], [1.996, 3.745, 19.063], [5.535, 10.05, 16.981], [5.403, 0.966, 11.527], [7.635, 2.81, 14.181], [9.19, 3.617, 15.432], [6.561, 7.802, 14.265], [3.761, 3.25, 18.256], [7.186, 0.207, 16.886], [8.214, 7.431, 13.611], [5.259, 0.134, 19.936]]}, "run_times": ["melt and quench of 2 cells with the learned potential PET-MAD, 64 runs (166 atoms): 2,093 to 8,731 s each on 4 vCPUs (AMD EPYC, Intel Xeon).", "r²SCAN relaxation, 128 runs (166 atoms): 123 to 1,197 s each on 16 vCPUs (AMD EPYC, Intel Xeon).", "HSE06 single point, 4 runs (166 atoms): 577 to 977 s each on 16 vCPUs (AMD EPYC, Intel Xeon)."]}